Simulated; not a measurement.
{"material": "amorphous Al₅₆Lu₃₃Si₁₁ oxynitride with 50% N", "nominal_atomic_percent": {"Al": 24.96, "Lu": 14.71, "N": 27.72, "O": 27.72, "Si": 4.9}, "how_its_cells_were_made": "The learned potential PET-MAD-S 1.6 cooled 6 melts of about 101 atoms (starting temperature 3600 to 4100 K) at 80 to 90 K/ps, with its pressure corrected to DFT's, to 45% of their starting temperature, and then to 300 K in a few ps. VASP, in r²SCAN+rVV10 without spin, then relaxed each glass's atoms and volume at 0 K. Springs kept the hot anions from pairing. So fast a quench leaves more disorder than a real glass has, and the composition may really crystallise or unmix.", "cell": "Number 6 of 6. One cell's values scatter about the glass's.", "atoms_in_the_cell": {"Al": 25, "Lu": 15, "N": 28, "O": 28, "Si": 5}, "structure": {"method": "A learned potential's quench, last relaxed in r²SCAN+rVV10 by our DFT code.", "cubic_cell_side_angstrom": 10.76, "positions_angstrom": {"Al": [[6.97, 0.53, 8.62], [3.31, 3.86, 10.41], [0.28, 3.62, 5.08], [6.2, 8.2, 9.22], [1.46, 9.51, 1.43], [2.51, 8.43, 5.54], [1.06, 0.67, 10.18], [0.53, 1.08, 2.49], [6.83, 5.07, 9.51], [10.0, 1.64, 8.07], [5.37, 2.74, 3.44], [0.15, 6.74, 5.84], [10.18, 9.31, 4.02], [4.61, 6.07, 7.9], [8.16, 7.1, 0.42], [7.47, 8.75, 2.77], [10.76, 3.01, 0.37], [5.83, 4.84, 5.3], [4.36, 9.06, 3.02], [0.97, 3.61, 8.33], [1.69, 6.72, 8.17], [9.6, 6.25, 8.45], [3.54, 1.3, 1.69], [1.76, 7.3, 3.08], [6.14, 0.56, 2.71]], "Lu": [[2.57, 4.57, 2.53], [0.4, 5.86, 0.27], [7.98, 0.98, 4.99], [4.75, 0.15, 5.87], [0.88, 0.83, 5.83], [8.37, 4.23, 6.33], [8.72, 6.13, 3.88], [6.07, 7.91, 5.5], [5.82, 6.0, 1.91], [8.43, 3.38, 2.09], [4.45, 3.0, 7.37], [9.06, 10.65, 1.04], [8.96, 9.45, 7.11], [3.44, 7.57, 0.15], [4.28, 0.21, 9.9]], "N": [[6.57, 6.72, 10.36], [1.28, 7.98, 0.27], [9.79, 10.47, 5.33], [9.92, 1.89, 1.56], [2.37, 0.02, 9.05], [0.5, 5.39, 8.64], [5.89, 7.89, 3.01], [4.68, 10.61, 1.93], [3.54, 2.58, 3.04], [0.01, 10.03, 2.5], [9.58, 7.24, 10.02], [10.75, 2.8, 6.8], [1.89, 0.66, 1.13], [4.31, 5.3, 6.24], [5.86, 1.24, 4.41], [4.12, 9.0, 4.94], [2.11, 4.16, 4.86], [6.49, 2.25, 1.99], [1.98, 6.75, 6.33], [4.34, 2.36, 0.14], [0.98, 2.08, 4.01], [0.82, 8.35, 8.41], [10.46, 10.12, 10.3], [10.17, 5.23, 5.17], [0.23, 2.26, 9.49], [3.2, 1.75, 5.88], [7.23, 5.94, 5.35], [2.82, 8.48, 2.22]], "O": [[2.02, 9.79, 6.51], [8.23, 5.1, 8.38], [1.68, 3.87, 0.57], [6.75, 1.15, 10.27], [5.48, 4.51, 3.57], [3.26, 6.58, 8.94], [5.3, 4.65, 8.72], [7.32, 9.55, 8.78], [9.6, 7.32, 6.93], [0.9, 5.97, 2.38], [7.02, 9.77, 5.99], [8.63, 3.05, 4.29], [6.86, 3.82, 0.0], [7.96, 5.87, 1.88], [0.8, 8.06, 4.5], [0.03, 0.05, 7.74], [8.12, 8.67, 1.16], [5.33, 0.92, 7.99], [2.75, 3.6, 8.71], [6.34, 3.42, 6.25], [3.84, 5.36, 0.83], [8.8, 8.19, 3.85], [5.66, 7.47, 7.67], [4.78, 8.94, 9.97], [3.06, 6.34, 3.92], [9.73, 4.4, 0.6], [7.69, 10.52, 2.96], [8.33, 1.16, 7.67]], "Si": [[0.05, 8.5, 9.97], [1.41, 9.87, 8.06], [6.06, 2.43, 0.36], [2.63, 2.53, 4.5], [2.87, 5.57, 5.4]]}}, "density": {"method": "The volume that VASP's r²SCAN+rVV10 gave after the learned potential's quench.", "known_error": "It was 4% from the measured density (root mean square) in 45 oxide glasses and dense films.", "g_per_cm3": 5.7}, "thermal_conductivity": {"method": "Calculated by the harmonic theory of Allen and Feldman, in r²SCAN+rVV10 without spin, by our plane-wave PAW DFT code. That relaxed the cell's atoms again at its volume, to 0.003 eV/Å, and found its force constants by perturbation theory, at 500 eV and Γ. They were interpolated to 4×4×4 wavevectors, with the long-ranged forces of the Born charges. A mode's diffusivity sums its couplings to the others by the heat flux, and we gave that sum's delta function a Gaussian's standard deviation of 1.3 meV, which is four spacings of the lower half of the modes. The modes have Bose–Einstein statistics, and the structure is frozen at every temperature. Anharmonicity, the long free paths of sound waves, any electrons' heat and a film's interfaces are left out.", "known_error": "It usually reads low, and it failed its check on films. For about 55 bulk oxide glasses at room temperature, it gave a median 0.8 of the measured value, and 0.65 to 1.1 for eight in ten. About a quarter of those were measured as diffusivities, which we multiplied by our own heat capacities. For 19 oxide and nitride films the median was 0.8 too, but that range was 0.5 to 1.6, and it predicted the changes between one laboratory's films no better than assuming none. In–Zn and In–Ga–Zn oxides read 0.45 to 0.75, and no oxide of Hf or Zr could be checked. Other temperatures are nearly unchecked, and the cold values can be much lower still, as Si₃N₄'s was at 100 K.", "at_300_k_w_per_m_k": 0.839, "along_x_y_and_z_at_300_k_w_per_m_k": [0.817, 0.912, 0.788], "by_temperature_w_per_m_k": {"100 K": 0.335, "150 K": 0.515, "200 K": 0.657, "250 K": 0.762, "300 K": 0.839, "400 K": 0.939, "500 K": 0.997, "600 K": 1.03}}, "dielectric_response": {"method": "Perturbation theory in r²SCAN+rVV10 by our DFT code, on a shifted 2×2×2 mesh, with the ions' part from the harmonic modes at Γ. One soft mode can dominate that part in a cell.", "known_error": "These weren't themselves checked against measurements. In 356 oxide cells both constants were a median 2% above those of a method in VASP, whose static constant erred by about 25% against measured oxides. That one was 1.6 to 1.8 times too high for five of nine films with much La or Zr, and only 0.4 to 0.6 of the four highest measured constants, those of Nb₂O₅, SrTa₂O₆, LaLuO₃ and a bismuth borate.", "electronic_dielectric_constant": 4.06, "static_dielectric_constant": 12.2, "mean_born_charges_e": {"Al": 2.64, "Lu": 3.51, "N": -2.55, "O": -2.22, "Si": 3.01}}, "run_times": ["r²SCAN+rVV10 relaxation, perturbation theory with a field and Allen–Feldman sums in our DFT code (101 atoms): 591 s on 16 vCPUs (AMD EPYC)."]}